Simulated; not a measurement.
{"formula": "HfVSe4", "space_group": "C2/m", "property": "electric field gradients and quadrupole couplings", "method": {"name": "r²SCAN+rVV10", "program": "dft", "known_error": "In our tests on 74 crystals, none a known magnet or with a U, 83 quadrupole couplings lay typically 10% from the measured ones, but small ones can be far off, and in four salts with nearly degenerate d orbitals Fe's Mössbauer splittings were mostly 1.6 to 3 times too large."}, "notes": ["The gradients are for atoms at rest. Vzz is the tensor's principal value of largest size. A coupling is the size of eQVzz/h, for the isotope's tabulated quadrupole moment Q (Stone, IAEA, INDC(NDS)-0833, 2021). A site's number counts its element's sites in the structure's order.", "Spin–orbit coupling is left out, which can move the gradients at and beside Hf. In our tests it moved some heavy elements' by next to nothing, and Bi's in Bi₂Se₃ by over half.", "The gradients are those of the magnetic state, whose order, uneven filling of the orbitals or slight distortion can give a site a gradient or an asymmetry that the structure's symmetry forbids. Where it makes a site's atoms differ, the largest is given. An NQR line leaves out the hyperfine field of that order, which would split it.", "The remaining notes are on the crystal's structure and ground state.", "Without a U, r²SCAN+rVV10 can turn an insulating sulfide or selenide with moments into a metal, as r²SCAN did GaV₄S₈ in our tests, though most such metals had no gap in HSE06 either.", "r²SCAN+rVV10 can give a metal moments that are too large, or that the real one lacks, and can choose the wrong order."], "caution": "Some of these results are doubtful; see the notes after them.", "structure": {"cell": {"a": 13.758, "b": 3.594, "c": 6.228, "beta": 116.77}, "sites": [["Hf", "2a", 0, 0, 0], ["V", "2d", 0, 0.5, 0.5], ["Se", "4i", 0.1237, 0, 0.7759], ["Se", "4i", 0.3713, 0, 0.6963]], "relaxed_in": "r²SCAN+rVV10", "starting_structure": "a guess, made by putting other elements into a structure that a learned potential had relaxed, and scaling its cell"}, "values": {"sites": {"Hf": {"Vzz_1e21_V_per_m2": -10.6, "asymmetry": 0.74, "isotope": "177Hf", "quadrupole_coupling_size_MHz": 865, "highest_NQR_line_MHz": 175}, "V": {"Vzz_1e21_V_per_m2": -2.76, "asymmetry": 0.83, "Vzz_axis": "at 78° to its shortest bond (to Se)", "isotope": "51V", "quadrupole_coupling_size_MHz": 3.47, "highest_NQR_line_MHz": 0.689}, "Se1": {"Vzz_1e21_V_per_m2": -5.75, "asymmetry": 0.51}, "Se2": {"Vzz_1e21_V_per_m2": 7.5, "asymmetry": 0.29}}}, "ground_state": {"method": "r²SCAN+rVV10", "program": "dft", "energy_above_hull_meV_per_atom": 54, "magnetic_order": "ferromagnetic", "kind_of_order_is_decided_in_this_method": false}, "notes_on_the_results": {"notes": ["By Löwdin's projections, V's d orbitals hold 3.68 electrons, and dxy + dx²−y² − (dxz + dyz)/2 − dz² is −0.28, with z along the axis of Vzz. These counts move charge from anions to cations, so they compare only between sites with like neighbours, and to about 0.03 electron. A positive imbalance makes Vzz more positive, but uneven p orbitals, which aren't counted, often outweigh it.", "At Hf, Se1 and Se2, a coarser mesh of k-points may change the gradient by up to a quarter, or by 0.04 × 10²¹ V/m² where it is small.", "Where the asymmetry is near 1, Vzz's sign and axis say little.", "The remaining notes are on the crystal's structure and ground state.", "The magnetic order is undecided, since the lowest states are too close to rank with confidence."]}, "run_times": {"this_property": ["r²SCAN+rVV10 single point with electric field gradients, 2 runs (6 atoms, spin-polarised): 87 s (1,500 k-points) and 2.1 min (3,000 k-points) on 16 vCPUs (AMD EPYC).", "r²SCAN+rVV10 single point (6 atoms, 648 k-points, spin-polarised): 50 s on 16 vCPUs (AMD EPYC).", "Together these used 71 vCPU-minutes."]}}